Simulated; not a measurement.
{"formula": "ZnScCrS4", "space_group": "Imma", "property": "surface energy and band edges", "of": {"face": "(0 0 1)", "terminations": ["2 S, with 2 Sc at 0.13 Å beneath it as cut", "Zn, with Cr2S4 at 1.31 Å beneath it as cut"]}, "method": {"name": "r²SCAN on a slab", "program": "dft"}, "notes": ["The cut breaks 3.8 Cr–S (2.43 Å), 3.8 Sc–S (2.57 Å) and 3.8 Zn–S (2.32 Å) bonds per nm², for the two new faces together.", "The slab's two sides differ, so its energy and stress are their means, and any pair of numbers is in the order of the terminations.", "The slab is bare and stoichiometric. A learned potential (PET-OMat) chose its cut.", "The remaining notes are on the crystal's structure and ground state.", "r²SCAN can choose the wrong magnetic order, or give one to a crystal that really has none."], "caution": "Some of these results are doubtful; see the notes after them.", "structure": {"cell": {"a": 7.238, "b": 7.263, "c": 10.244}, "sites": [["Zn", "4e", 0, 0.25, 0.6281], ["Sc", "4c", 0.25, 0.25, 0.25], ["Cr", "4a", 0, 0, 0], ["S", "8h", 0, 0.0058, 0.237], ["S", "8i", 0.2279, 0.25, 0.9999]], "relaxed_in": "r²SCAN", "starting_structure": "a calculated one from the Alexandria database", "slab": {"atoms": 84, "thickness_A": 30.7, "surface_cell": {"a": 7.24, "b": 7.26, "gamma": 90.0}}}, "values": {"mean_surface_energy_J_per_m2": null, "ionisation_energy_eV": null, "electron_affinity_eV": null}, "ground_state": {"method": "r²SCAN", "program": "dft", "energy_above_hull_meV_per_atom": 30, "magnetic_order": "antiferromagnetic"}, "notes_on_the_results": {"notes": ["As cut, the slab has an electric field inside, from a polar cut or from charge that passes between its sides, and it wasn't relaxed. Another termination of this face needn't have one. Such a field tilts a slab's levels, and makes its energy depend on its thickness. So its figures are unreliable, and none is given as a value.", "The remaining notes are on the crystal's structure and ground state.", "Without a U, the gap in r²SCAN of a compound with moments on an open d shell can be several times too narrow."], "on_the_method": {"known_error": "None applies, since it gives no value."}}, "run_times": {"this_property": ["The learned potential PET-OMat, first guess at the structure, which DFT may not use (28 atoms): 11 s on 4 vCPUs (Intel Xeon).", "The learned potential PET-OMat, screening and relaxations of candidate slabs, 4 runs: from 62 s (at most 96 atoms, 1 face) to 4.0 min (at most 200 atoms, 5 faces) on 16 vCPUs (AMD EPYC), summing to 8.8 min.", "r²SCAN relaxation in a fixed cell, 8 runs (spin-polarised, cell with vacuum): from 52 s (56 atoms, 4 k-points, 7 steps) to 7.8 min (84 atoms, 25 k-points, 4 steps) on 16 vCPUs, summing to 23 min.", "r²SCAN single point, 17 runs (spin-polarised): from 9 s (28 atoms, 3×3×3 k-mesh) to 20 min (84 atoms, 64 k-points, cell with vacuum) on 16 vCPUs, summing to 57 min.", "r²SCAN single point (28 atoms, 20 k-points, spin-polarised): 68 s on 4 vCPUs (Intel Xeon).", "r²SCAN single point with band energies (84 atoms, 4 k-points, bands at 14 k-points, spin-polarised, cell with vacuum): 6.9 min on 16 vCPUs (Intel Xeon).", "r²SCAN single point with band energies (28 atoms, 18 k-points, bands at 1 k-point, spin-polarised): 26 s on 4 vCPUs (Intel Xeon).", "HSE06 single point with band energies (28 atoms, 18 k-points, bands at 2 k-points, spin-polarised): 45 s on 16 vCPUs (AMD EPYC).", "HSE06 single point, 3 runs (56 atoms, spin-polarised, cell with vacuum): from 5.8 min (6 k-points) to 8.1 min (9 k-points) on 16 vCPUs, summing to 20 min.", "Together these used 31 vCPU-hours.", "These runs were for 5 cuts of its faces together."]}}